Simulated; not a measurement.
{"formula": "WTe3SeBr", "space_group": "P-1", "property": "orbital make-up of the electronic states", "method": {"name": "r²SCAN+rVV10, with Löwdin's projections of the states", "program": "our DFT code", "known_error": "In our tests on 61 crystals, our DFT code and VASP agreed within 0.05 eV on a centre and 1 point on a share nine times in ten, but another choice of orbitals often changes a share by 10 to 60% of itself, and typically moves a centre by 0.1 eV, or by 0.3 for an early metal's d and 0.7 for a metal's p."}, "notes": ["Our DFT code projects the states on free atoms' orbitals, made orthogonal by Löwdin's method, and our own script averages over energy, so counts and shares are approximate.", "A shell's centre is the mean energy of the middle 80% of its filled states, over all its element's atoms, and its marks are the means around their 10% and 90% points. Its count includes its share of the bonds, so a formally empty shell has one too.", "Energies are from the valence-band top, and states are counted down to −17 eV. A shell may have gaps between its marks, so its centre is a mean and needn't be a level. Weight in a distant band can pull a mark far out, and the centre too.", "The shares of the highest filled and the lowest empty state are means over any states that are degenerate with them. Those within 0.3 eV can differ, since a flatter band nearby can outweigh that state.", "The rest of the states lies in shells that aren't named, such as most elements' outer s, or in no orbital, as between the atoms. Most metals' empty p shells aren't projected on, so their neighbours' counts and shares take in part of that weight.", "These states are calculated without spin–orbit coupling, which would split Br 4p, Se 4p, Te 5p and W 5d.", "The remaining notes are on the crystal's structure and ground state.", "Without spin–orbit coupling, a narrow gap in r²SCAN+rVV10 of a compound of Sb, Te, Hg or Tl can be too wide as well as too narrow."], "caution": "The crystal's structure or ground state is in some doubt; see the notes after the results.", "structure": {"cell": {"a": 6.69, "b": 7.901, "c": 7.759, "alpha": 112.07, "beta": 102.63, "gamma": 101.62}, "sites": [["W", "2i", 0.2158, 0.0004, 0.4995], ["Te", "2i", 0.1241, 0.3309, 0.6807], ["Te", "2i", 0.3887, 0.8696, 0.1816], ["Te", "2i", 0.4572, 0.7577, 0.5633], ["Se", "2i", 0.027, 0.886, 0.7089], ["Br", "2i", 0.2481, 0.4028, 0.0803]], "relaxed_in": "r²SCAN+rVV10", "starting_structure": "a calculated one from the Open Quantum Materials Database"}, "values": {"filled_shells": {"W 5d": {"electrons_per_atom": 5.1, "centre_eV": -2.65, "lower_mark_eV": null, "upper_mark_eV": -0.6}, "Te 5s": {"electrons_per_atom": 1.9, "centre_eV": -11.19, "lower_mark_eV": -13.6, "upper_mark_eV": -6.2}, "Te 5p": {"electrons_per_atom": 3.9, "centre_eV": -3.17, "lower_mark_eV": null, "upper_mark_eV": -0.9}, "Se 4p": {"electrons_per_atom": 4.3, "centre_eV": -3.11, "lower_mark_eV": -5.7, "upper_mark_eV": -0.9}, "Br 4p": {"electrons_per_atom": 5.5, "centre_eV": -2.42, "lower_mark_eV": -4.6, "upper_mark_eV": -1.3}}, "shares_within_0.3_eV_of_the_valence_band_top_percent": {"Te 5p": 45, "W 5d": 31, "Se 4p": 17, "Br 4p": 4, "Te 5s": 1, "the rest": 2}, "shares_within_0.3_eV_of_the_conduction_band_bottom_percent": {"Te 5p": 67, "W 5d": 13, "Se 4p": 8, "Br 4p": 7, "Te 5s": 1, "the rest": 5}, "shares_of_the_highest_filled_state_percent": {"Te 5p": 47, "W 5d": 34, "Se 4p": 13, "Br 4p": 4, "the rest": 2}, "shares_of_the_lowest_empty_state_percent": {"Te 5p": 66, "Br 4p": 12, "Se 4p": 8, "W 5d": 5, "Te 5s": 3, "the rest": 6}}, "ground_state": {"method": "r²SCAN+rVV10", "program": "our DFT code", "energy_above_hull_meV_per_atom": 35, "magnetic_order": "none"}, "notes_on_the_results": {"notes": ["Part of W 5d lies far down, among the s bands, which pull its lower mark down to −7.4 eV, so that isn't given as a value.", "Part of Te 5p lies far down, among the s bands, which pull its lower mark down to −6.3 eV, so that isn't given as a value.", "The remaining notes are on the crystal's structure and ground state.", "The crystal's relaxation moved far from the starting structure."]}, "run_times": {"this_property": ["Our DFT code, r²SCAN+rVV10 single point with density of states (12 atoms, 4×4×4 k-mesh, 576-point k-mesh for the density of states): 94 s on 16 vCPUs (Intel Xeon)."]}}